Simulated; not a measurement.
{"formula": "La2Ru3Ga9", "space_group": "Cmcm", "property": "plasma frequency and Fermi velocity", "method": {"name": "r²SCAN", "program": "The DFT code and BoltzTraP2 26.3.1", "known_error": "In our tests on 28 metals, its plasma frequencies missed the measured ones by 13% in the median and were mostly too high, most of all in the magnets Fe and FeSn, at 1.7 and 2.6 times the measured."}, "notes": ["BoltzTraP2 interpolated the bands from 9924 irreducible k-points. The sums over the Fermi surface are at 300 K, without spin–orbit coupling. The plasma frequency is Drude's, unscreened. All electrons are taken to have one mean free path λ, which isn't calculated. Correlations that make electrons heavier are left out."], "structure": {"cell": {"a": 12.914, "b": 7.657, "c": 9.948}, "sites": [["La", "8g", 0.1622, 0.1627, 0.25], ["Ru", "4a", 0, 0, 0], ["Ru", "8e", 0.3245, 0, 0], ["Ga", "4c", 0, 0.86, 0.25], ["Ga", "8f", 0, 0.3425, 0.0546], ["Ga", "8g", 0.104, 0.5565, 0.25], ["Ga", "16h", 0.1614, 0.1772, 0.5703]], "relaxed_in": "r²SCAN", "starting_structure": "a calculated one from the Materials Project"}, "values": {"plasma_frequency_eV": 2.21, "rms_fermi_velocity_1e5_m_per_s": 2.57, "resistivity_times_mean_free_path_1e-16_ohm_m2": 28.7, "lowest_plasma_frequency_eV": 1.75, "highest_plasma_frequency_eV": 2.41, "resistivity_times_mean_free_path_along_best_axis_1e-16_ohm_m2": 24.6, "resistivity_times_mean_free_path_along_worst_axis_1e-16_ohm_m2": 39.0}, "ground_state": {"method": "r²SCAN", "program": "dft", "energy_above_hull_meV_per_atom": 26, "magnetic_order": "none"}, "notes_on_the_results": {"notes": ["The plasma frequency is 2.41 eV along a, 2.41 along b and 1.75 along c, with a root mean square of 2.21. On their own k-mesh, these sums have 0.50 states per eV and atom at the Fermi level.", "The resistivity times λ is 24.6 × 10⁻¹⁶ Ω m² along a, 26.1 along b and 39.0 along c, with a harmonic mean of 28.7."]}, "run_times": {"this_property": ["r²SCAN single point with band energies, 27 runs (28 atoms, 96 k-points): from 21 s (bands at 34 k-points) to 5.2 min (bands at 902 k-points) on 16 vCPUs, summing to 87 min.", "BoltzTraP2, band interpolation and Boltzmann transport, 5 runs (28 atoms, 10 bands): from 3 s (34 irreducible k-points) to 11 s (1,327 irreducible k-points) on 4 vCPUs (AMD EPYC), summing to 25 s.", "BoltzTraP2, band interpolation and Boltzmann transport, 2 runs (28 atoms, 10 bands): 50 s (3,626 irreducible k-points) and 7.4 min (9,924 irreducible k-points) on 32 vCPUs (AMD EPYC).", "Together these used 28 vCPU-hours."]}}